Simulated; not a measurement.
{"formula": "(NH4)2VOF4", "space_group": "Pna2_1", "property": "surface energy and band edges", "of": {"face": "(0 1 0)", "termination": "H, with H (out of NH2) at 0.18 Å, NH (out of NH2) at 0.71 Å and F at 1.14 Å beneath it as cut"}, "method": {"name": "r²SCAN+U+rVV10 (U = 1 eV on V) on a slab, with HSE06 for the band edges that are marked so", "program": "dft", "known_error": "Magnets with a gap are untested, and on ten faces of other crystals ionisation energies were on average 0.8 eV too low in r²SCAN and 0.4 eV off in HSE06, and up to 1.7 and 1.1 too low. No slab in those tests had a U."}, "notes": ["The slab was started in the crystal's magnetic order, and no other was tried at the face.", "Layers, chains or molecules can stay where the learned potential left them, with forces under the limit, so the outer atoms' moves are unsure.", "The moments are sizes, for each element's outermost atoms, however deep those lie. Each is within a sphere whose radius is about 0.4 of its atom's shortest bond, so a change in that bond at the face changes the value by that alone.", "The cut isn't flat, but goes round some atoms.", "In the slab's middle, the orbitals that have a U started from the crystal's own filling. Near its faces they went on from a thinner slab's, which had started from that too. The free atoms were slightly shaken. The outer ions' other fillings weren't searched, and one may lie lower.", "The slab is bare and stoichiometric. A learned potential (PET-OMat) chose its cut and starting positions, from which r²SCAN+U+rVV10 relaxed it, with its middle held. A reconstruction may have been missed.", "The remaining notes are on the crystal's structure and ground state.", "r²SCAN+U+rVV10 can choose the wrong magnetic order, or give one to a crystal that really has none.", "A U can give moments to a compound with one d electron that really has none, as it does the metal SrVO₃, and VO₂, whose ions really pair."], "caution": "Some of these results are doubtful; see the notes after them.", "structure": {"cell": {"a": 7.562, "b": 11.701, "c": 5.7}, "sites": [["N", "4a", 0.0079, 0.233, 0], ["N", "4a", 0.1599, 0.4103, 0.4927], ["H", "4a", 0.0259, 0.7784, 0.6734], ["H", "4a", 0.0384, 0.1555, 0.9281], ["H", "4a", 0.0483, 0.3685, 0.5475], ["H", "4a", 0.092, 0.7282, 0.4069], ["H", "4a", 0.1138, 0.2876, -0.0068], ["H", "4a", 0.1531, 0.4236, 0.3149], ["H", "4a", 0.1735, 0.488, 0.5783], ["H", "4a", 0.2286, 0.8621, 1.0232], ["V", "4a", 0.1683, 0.0709, 0.5145], ["O", "4a", 0.2006, 0.6333, 0.1984], ["F", "4a", -0.0028, 0.1898, 0.4701], ["F", "4a", 0.0055, 1.0112, 0.7554], ["F", "4a", 0.2118, 0.6107, 0.7331], ["F", "4a", 0.221, 0.4229, 1.0037]], "relaxed_in": "r²SCAN+U+rVV10 (U = 1 eV on V)", "starting_structure": "a calculated one from the Materials Project", "slab": {"atoms": 128, "thickness_A": 23.4, "surface_cell": {"a": 5.7, "b": 7.56, "gamma": 90.0}}}, "values": {"surface_energy_J_per_m2": 0.27, "ionisation_energy_eV": 4.38, "electron_affinity_eV": 2.11, "ionisation_energy_hse06_eV": 5.56, "electron_affinity_hse06_eV": 1.46, "gap_at_face_eV": 2.27, "tensile_surface_stress_averaged_over_directions_N_per_m": 0.5, "outer_atoms_move_out_from_slab_middle_A": {"H": -1.28}, "moment_within_spheres_of_topmost_atoms_μB": {"V": 0.73}, "their_moment_within_spheres_in_the_crystal_μB": {"V": 0.73}}, "ground_state": {"method": "r²SCAN+U+rVV10", "program": "dft", "energy_above_hull_meV_per_atom": 8, "magnetic_order": "ferromagnetic", "kind_of_order_is_decided_in_this_method": false}, "notes_on_the_results": {"notes": ["Relaxing moves H atoms by up to 1.3 Å, so the values are of a face that has rearranged, and may no longer end as it was cut.", "In HSE06 the crystal and the slab may have their open shells in different states, so its band edges are less sure.", "The cut breaks only long contacts and hydrogen bonds, 4.6 H–F (1.78 Å) and 4.6 H···O (1.82 Å) per nm², for the two new faces together.", "The remaining notes are on the crystal's structure and ground state.", "The magnetic order is undecided, since the lowest states are too close to rank with confidence."]}, "run_times": {"this_property": ["The learned potential PET-OMat, first guess at the structure, which DFT may not use (64 atoms): 26 s on 4 vCPUs (AMD EPYC).", "The learned potential PET-OMat, screening and relaxations of candidate slabs, 6 runs: from 8 s (at most 96 atoms) to 38 min (at most 200 atoms, 11 faces) on 16 vCPUs, summing to 55 min.", "r²SCAN+U+rVV10 relaxation in a fixed cell, 9 runs (spin-polarised): from 89 s (64 atoms, 32 k-points, 5 steps) to 11 min (192 atoms, 6 k-points, cell with vacuum, 8 steps) on 16 vCPUs (Intel Xeon), summing to 36 min.", "r²SCAN+U+rVV10 single point, 12 runs (spin-polarised): from 23 s (64 atoms, 6 k-points, cell with vacuum) to 3.6 min (192 atoms, 8 k-points, cell with vacuum) on 16 vCPUs (Intel Xeon), summing to 18 min.", "r²SCAN+U+rVV10 single point with band energies, 4 runs (spin-polarised): from 29 s (64 atoms, 18 k-points, bands at 1 k-point) to 14 min (192 atoms, 8 k-points, bands at 22 k-points, cell with vacuum) on 16 vCPUs (Intel Xeon), summing to 28 min.", "HSE06 single point with band energies (64 atoms, 18 k-points, bands at 2 k-points, spin-polarised): 2.5 min on 16 vCPUs (Intel Xeon).", "HSE06 single point, 2 runs (spin-polarised, cell with vacuum): 16 min (64 atoms, 6 k-points) and 58 min (128 atoms, 3 k-points) on 16 vCPUs (Intel Xeon).", "HSE06 single point (128 atoms, 6 k-points, spin-polarised, cell with vacuum): 44 min on 32 vCPUs (AMD EPYC).", "Together these used 80 vCPU-hours.", "These runs were for 3 cuts of its faces together."]}}